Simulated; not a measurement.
{"material": "amorphous SiO₂/largely crystalline HfO₂ with an oxide layer of 75% Pm and 25% Sn", "family": "dipole layers between amorphous silica and largely crystalline hafnia", "design": {"dopant": "Sn", "codopant": "Pm", "share": 75}, "added_cations_1e14_per_cm2": {"Pm": 5.44, "Sn": 1.81}, "method": "Learned potentials made this structure. NEP89 quenched the two films, and PET-MAD relaxed them, and then, with every mass set to 25 u, melted the middle of the stack at 5000 K, held it at 3200 K for 4.5 ps, cooled it to 1400 K in 9 ps and then to 100 K, and relaxed it. r²SCAN in our DFT code at 500 eV (PAW, Γ point, dipole correction) then relaxed it for up to 12 steps, towards 0.12 eV/Å. Atoms tagged 0 stayed where the potentials put them, and those tagged 2 moved as one body. The undoped stacks' and crystalline oxides' values were calculated beforehand in our DFT code, with the same PAW files. A threshold shift is the vacuum step of a blank, which is the same stack with a layer of HfO₂, less this stack's. The learned potential is poor for open 4f shells, so it melted La in place of Pm, and only the DFT relaxation tells the two apart. There Pm is trivalent, with its 4f electrons held in the core, so their levels are left out of the gap.", "check_against_measurements": "This method missed its check: for six elements, differences between mean shifts were 0.32 V off, where 0.25 was allowed and predicting no change gives 0.44. That supports a large change's direction, and not its size. The other quantities are unchecked. No measured shift was compared for Pm. No measured shift was compared for Sn.", "limits": "There is no silicon channel, gate metal or fixed charge, and the layer was put at the interface by hand. The potentials have no explicit long-range electrostatics. PET-MAD's energies favour large dipoles more than r²SCAN's do, so it probably exaggerates differences between layers. The slab's free faces can set its gap. The melt's height is fixed by an assumed volume for each oxide, which the added thickness mostly repeats.", "note": "This is one small glass. Its step scatters from glass to glass by 0.6 to 1.2 V, depending on the layer, so only the mean of many is a prediction. A state's shares are as our DFT code divides it among the atoms, and another division would give other shares.", "caution": "Some of these results are doubtful; see the notes after them.", "zero_of_the_shifts": "The blank only adds HfO₂ to HfO₂, which should shift nothing, yet its vacuum step lies 0.26 ± 0.05 V from that of the stack with no layer, for an unknown cause. So the zero of these shifts is unsure by about that much, and those from the blank were mostly more negative than the measured ones.", "threshold_shift_of_all_cells_V": {"mean": -0.425, "standard_error": 0.08, "cells": 123, "mean_from_the_stack_with_no_layer": -0.168}, "r2SCAN": {"vacuum_step_hafnia_less_silica_eV": -0.334, "slab_gap_eV": 1.319, "highest_filled_state_shares": {"Si": 0.0, "O": 0.96, "Hf": 0.04, "Sn": 0.0, "Pm": 0.0}, "lowest_empty_state_shares": {"Si": 0.03, "O": 0.52, "Hf": 0.0, "Sn": 0.42, "Pm": 0.02}, "threshold_shift_V": -1.748, "largest_force_left_eV_per_angstrom": 0.737, "dopants": {"Pm": {"effective_coordination_number": 5.27, "oxygen_bond_angstrom": 2.358, "share_of_its_oxygens_on_Si": 0.33, "share_of_its_oxygens_on_Hf": 0.63}, "Sn": {"effective_coordination_number": 4.37, "oxygen_bond_angstrom": 1.999, "share_of_its_oxygens_on_Si": 0.44, "share_of_its_oxygens_on_Hf": 0.33}}, "Si_O_Si_bridges": 43, "oxygens_on_one_Si": 10, "O_O_bonds": 0}, "structure_from_the_learned_potentials": {"cell_angstrom": [10.5, 10.5, 29.0], "elements": "Si Si Si O O Si O Si O O O O O Si O Si O Si O O O Si O O Si O O O O O Si Si Si O Si Si O Si O O O O Si O Si O O O O O Si Si O O O Si Si O O O Si O O Si O O O O O O O O Hf O O O Hf O O O O O O O O O O O Hf Hf O O O O Hf O Hf Hf Hf Hf Hf O O O O Hf O Hf O Hf Hf O O O O Hf O O Hf O Hf Hf Hf O O Hf Hf O Hf Hf O O O O Hf O O O O O O O O O Sn O Pm O O Pm O O Pm O O O Sn O O O Pm O O Pm Pm", "tags": "100000100111101010100010000011111100110000011010001111111110111101101000122212212212222111111221112121211212122211211122211221112212212111221221111111111111111111111", "positions_angstrom": [[3.995, 6.698, 11.803], [4.351, 6.326, 8.674], [2.448, 8.462, 7.825], [2.838, 4.144, 5.985], [7.627, 9.33, 5.127], [5.653, 1.527, 7.575], [4.683, 1.062, 8.858], [7.677, 0.293, 5.822], [6.146, 0.677, 6.255], [8.663, 5.398, 12.261], [9.932, 9.076, 9.498], [4.175, 6.2, 10.252], [3.79, 8.283, 11.589], [7.079, 5.138, 5.928], [0.173, 0.228, 11.482], [1.261, 4.443, 6.235], [2.635, 5.84, 12.16], [0.442, 7.311, 6.176], [3.43, 0.189, 10.902], [1.574, 8.473, 6.442], [0.241, 3.421, 5.434], [9.214, 2.897, 5.75], [4.633, 4.32, 16.36], [8.537, 1.519, 5.091], [8.112, 7.9, 5.757], [5.745, 7.101, 8.516], [7.882, 7.853, 7.378], [10.353, 6.924, 7.627], [9.294, 4.213, 9.871], [2.015, 4.815, 15.25], [0.143, 7.645, 9.106], [1.604, 3.443, 14.513], [0.044, 0.112, 9.878], [0.197, 6.273, 9.946], [7.291, 6.694, 8.368], [4.309, 4.074, 6.664], [1.524, 0.596, 9.242], [0.394, 9.908, 12.872], [3.362, 9.729, 8.173], [4.557, 2.524, 6.976], [8.149, 4.062, 5.366], [8.451, 0.153, 7.24], [8.473, 1.536, 8.108], [2.747, 2.307, 14.776], [3.227, 0.367, 9.312], [7.405, 5.312, 7.519], [1.641, 8.225, 9.183], [3.285, 7.091, 7.739], [7.002, 2.208, 8.178], [9.685, 7.836, 5.323], [3.432, 9.712, 12.202], [8.144, 5.066, 10.772], [7.888, 6.415, 9.841], [1.482, 4.079, 10.36], [7.812, 2.562, 17.971], [9.858, 1.392, 14.864], [5.396, 3.422, 11.872], [9.33, 1.115, 9.428], [5.345, 3.751, 13.492], [4.376, 4.826, 8.098], [2.405, 4.302, 11.684], [4.36, 10.253, 13.405], [5.993, 1.936, 11.755], [0.332, 4.707, 9.413], [0.984, 4.418, 7.855], [3.877, 3.633, 11.331], [1.979, 9.503, 12.901], [9.368, 2.627, 7.348], [0.141, 2.862, 14.996], [7.318, 6.586, 5.193], [1.026, 5.926, 5.597], [5.529, 4.662, 5.738], [1.374, 9.873, 19.739], [3.844, 6.375, 22.086], [6.331, 1.129, 23.846], [3.844, 9.875, 22.088], [4.024, 4.533, 18.438], [6.374, 6.376, 21.889], [1.126, 6.371, 21.91], [7.416, 5.104, 15.275], [6.33, 4.627, 23.843], [3.532, 1.121, 23.906], [5.23, 2.83, 18.415], [8.771, 8.123, 23.909], [1.086, 4.622, 23.866], [6.331, 8.132, 23.839], [9.1, 2.868, 22.094], [1.462, 8.108, 15.611], [6.65, 9.887, 19.839], [4.01, 8.15, 18.388], [5.208, 8.12, 20.189], [7.872, 6.744, 18.06], [2.476, 8.051, 19.793], [6.373, 9.882, 21.885], [2.383, 6.372, 23.489], [7.031, 8.137, 15.131], [1.312, 6.294, 19.775], [9.243, 1.141, 18.404], [10.218, 1.12, 22.389], [6.716, 2.857, 19.727], [7.624, 9.873, 23.474], [2.732, 9.934, 18.082], [1.128, 9.873, 21.908], [5.203, 4.676, 20.211], [5.178, 6.381, 18.22], [2.382, 2.871, 23.489], [2.531, 4.672, 19.877], [10.215, 4.62, 22.392], [7.779, 8.149, 20.165], [7.624, 6.373, 23.476], [2.383, 9.872, 23.49], [9.1, 9.871, 22.092], [10.469, 8.089, 20.293], [10.467, 1.11, 20.215], [6.375, 2.871, 21.886], [1.278, 2.914, 19.713], [6.272, 1.554, 14.726], [2.461, 1.113, 20.008], [7.623, 2.87, 23.475], [3.531, 8.122, 23.905], [4.962, 4.625, 22.37], [4.642, 2.655, 15.309], [6.606, 6.384, 19.712], [1.128, 2.867, 21.907], [3.846, 2.874, 22.09], [9.177, 8.17, 18.691], [3.94, 1.174, 18.587], [0.079, 6.597, 18.143], [4.961, 8.126, 22.368], [4.963, 1.125, 22.369], [5.226, 1.069, 20.262], [1.087, 8.124, 23.866], [8.77, 4.62, 23.907], [8.776, 1.581, 13.696], [10.216, 8.123, 22.391], [9.96, 5.843, 15.66], [10.458, 2.791, 18.214], [9.886, 8.713, 13.021], [1.087, 1.124, 23.866], [8.773, 1.119, 23.908], [4.357, 8.401, 16.34], [9.101, 6.372, 22.097], [3.53, 4.624, 23.904], [7.804, 1.083, 19.993], [6.489, 0.345, 12.932], [0.051, 4.656, 20.275], [8.854, 4.64, 17.51], [4.36, 1.027, 16.496], [7.676, 4.643, 19.65], [8.804, 7.082, 14.14], [1.585, 3.598, 12.886], [10.475, 9.815, 18.3], [5.377, 6.402, 15.291], [0.456, 0.332, 14.253], [6.682, 4.284, 11.122], [5.096, 6.492, 12.936], [1.25, 6.336, 16.343], [7.934, 9.786, 18.127], [9.268, 0.922, 16.27], [2.743, 2.85, 18.185], [2.611, 9.966, 15.557], [5.301, 9.876, 18.338], [2.657, 6.25, 17.827], [6.452, 10.047, 16.218], [7.792, 3.608, 13.705]]}, "structure_after_r2SCAN": {"cell_angstrom": [10.5, 10.5, 29.0], "elements": "Si Si Si O O Si O Si O O O O O Si O Si O Si O O O Si O O Si O O O O O Si Si Si O Si Si O Si O O O O Si O Si O O O O O Si Si O O O Si Si O O O Si O O Si O O O O O O O O Hf O O O Hf O O O O O O O O O O O Hf Hf O O O O Hf O Hf Hf Hf Hf Hf O O O O Hf O Hf O Hf Hf O O O O Hf O O Hf O Hf Hf Hf O O Hf Hf O Hf Hf O O O O Hf O O O O O O O O O Sn O Pm O O Pm O O Pm O O O Sn O O O Pm O O Pm Pm", "tags": "100000100111101010100010000011111100110000011010001111111110111101101000122212212212222111111221112121211212122211211122211221112212212111221221111111111111111111111", "positions_angstrom": [[4.094, 6.608, 11.781], [4.351, 6.326, 8.674], [2.448, 8.462, 7.825], [2.838, 4.144, 5.985], [7.627, 9.33, 5.127], [5.653, 1.527, 7.575], [4.687, 1.075, 8.837], [7.677, 0.293, 5.822], [6.146, 0.677, 6.255], [8.572, 5.214, 12.184], [9.928, 9.093, 9.404], [4.206, 6.103, 10.241], [3.846, 8.189, 11.5], [7.079, 5.138, 5.928], [0.348, 0.131, 11.377], [1.261, 4.443, 6.235], [2.792, 5.691, 12.196], [0.442, 7.311, 6.176], [3.472, 0.177, 10.8], [1.574, 8.473, 6.442], [0.241, 3.421, 5.434], [9.214, 2.897, 5.75], [4.485, 4.557, 15.788], [8.537, 1.519, 5.091], [8.112, 7.9, 5.757], [5.745, 7.101, 8.516], [7.882, 7.853, 7.378], [10.353, 6.924, 7.627], [9.365, 4.167, 9.805], [1.638, 4.438, 15.21], [0.147, 7.644, 9.099], [1.481, 3.181, 14.252], [0.082, 0.109, 9.786], [0.195, 6.274, 9.948], [7.291, 6.694, 8.368], [4.309, 4.074, 6.664], [1.539, 0.663, 9.139], [0.642, 9.658, 12.638], [3.362, 9.729, 8.173], [4.557, 2.524, 6.976], [8.149, 4.062, 5.366], [8.451, 0.153, 7.24], [8.473, 1.536, 8.108], [2.711, 2.138, 14.568], [3.218, 0.412, 9.233], [7.405, 5.312, 7.519], [1.646, 8.233, 9.191], [3.285, 7.091, 7.739], [7.002, 2.208, 8.178], [9.685, 7.836, 5.323], [3.654, 9.671, 12.018], [8.15, 4.945, 10.639], [7.909, 6.374, 9.83], [1.61, 4.135, 10.252], [7.965, 2.736, 17.448], [9.666, 1.052, 14.372], [5.542, 3.264, 11.632], [9.341, 1.118, 9.432], [5.574, 3.55, 13.247], [4.376, 4.826, 8.098], [2.545, 4.21, 11.567], [4.808, 10.165, 13.074], [6.131, 1.727, 11.462], [0.384, 4.723, 9.384], [0.984, 4.418, 7.855], [3.984, 3.47, 11.197], [2.279, 9.674, 12.878], [9.368, 2.627, 7.348], [-0.084, 2.54, 14.341], [7.318, 6.586, 5.193], [1.026, 5.926, 5.597], [5.529, 4.662, 5.738], [1.417, 9.92, 19.23], [3.932, 6.429, 21.547], [6.419, 1.183, 23.306], [3.932, 9.928, 21.549], [4.067, 4.608, 17.938], [6.461, 6.429, 21.35], [1.214, 6.425, 21.371], [7.479, 5.266, 15.056], [6.418, 4.68, 23.304], [3.619, 1.175, 23.367], [5.346, 2.882, 17.638], [8.858, 8.177, 23.37], [1.173, 4.676, 23.327], [6.419, 8.185, 23.3], [9.188, 2.922, 21.555], [1.809, 7.984, 15.087], [6.774, 9.949, 19.366], [4.099, 8.179, 17.981], [5.309, 8.132, 19.669], [7.955, 6.831, 17.52], [2.564, 8.099, 19.316], [6.46, 9.936, 21.346], [2.47, 6.426, 22.95], [7.187, 8.641, 14.287], [1.415, 6.334, 19.278], [9.302, 1.218, 17.907], [10.306, 1.174, 21.85], [6.753, 2.951, 19.141], [7.711, 9.927, 22.934], [2.808, 9.951, 17.615], [1.215, 9.927, 21.369], [5.305, 4.662, 19.618], [5.28, 6.439, 17.677], [2.47, 2.924, 22.95], [2.623, 4.706, 19.39], [10.303, 4.674, 21.852], [7.881, 8.197, 19.656], [7.711, 6.427, 22.937], [2.47, 9.926, 22.951], [9.188, 9.925, 21.553], [10.565, 8.161, 19.74], [10.537, 1.16, 19.656], [6.463, 2.925, 21.347], [1.363, 2.952, 19.187], [6.416, 1.628, 14.616], [2.534, 1.149, 19.505], [7.711, 2.923, 22.936], [3.618, 8.176, 23.366], [5.05, 4.678, 21.831], [4.608, 2.713, 15.134], [6.711, 6.453, 19.198], [1.216, 2.92, 21.368], [3.934, 2.927, 21.551], [9.266, 8.231, 18.174], [4.025, 1.209, 18.143], [0.183, 6.651, 17.626], [5.049, 8.18, 21.828], [5.051, 1.178, 21.83], [5.339, 1.243, 19.71], [1.174, 8.178, 23.327], [8.857, 4.673, 23.368], [8.566, 1.107, 13.102], [10.304, 8.176, 21.852], [9.971, 6.006, 15.166], [10.594, 2.787, 17.623], [10.374, 8.295, 12.512], [1.175, 1.178, 23.327], [8.861, 1.173, 23.369], [4.589, 8.515, 15.918], [9.188, 6.426, 21.558], [3.617, 4.678, 23.365], [7.876, 1.184, 19.429], [6.59, 0.555, 12.948], [0.111, 4.699, 19.645], [9.09, 4.761, 17.276], [4.436, 0.94, 16.065], [7.778, 4.731, 19.162], [8.846, 7.106, 13.644], [1.651, 3.449, 12.669], [10.544, 9.883, 17.727], [5.569, 6.538, 15.13], [0.296, -0.056, 14.049], [6.708, 4.13, 10.81], [5.24, 6.439, 12.859], [1.312, 6.307, 15.861], [7.997, 9.822, 17.656], [8.939, 0.83, 15.752], [2.865, 2.886, 17.679], [2.756, 9.935, 15.308], [5.353, 9.931, 17.956], [2.739, 6.284, 17.358], [6.492, 10.108, 15.959], [7.92, 3.649, 13.79]]}, "notes_on_the_results": {"known_limit": "Where our DFT code holds a lanthanide's 4f shell in the core, it uses pslibrary's PAW files with an added f projector. That projector was set by agreement with VASP, so a repeat in VASP isn't wholly independent. "}, "run_times": ["melt and quench of 2 cells with the learned potential PET-MAD, 64 runs (165 atoms): 2,199 to 6,314 s each on 4 vCPUs (AMD EPYC, Intel Xeon).", "r²SCAN relaxation in our DFT code, 126 runs (165 atoms): 157 to 1,215 s each on 16 vCPUs (AMD EPYC, Intel Xeon).", "HSE06 single point in our DFT code, 4 runs (165 atoms): 413 to 1,012 s each on 16 vCPUs (AMD EPYC, Intel Xeon)."]}